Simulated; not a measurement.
{"formula": "Sc4AuGeO", "space_group": "Cmcm", "property": "Bader charges", "method": {"name": "r²SCAN, with Bader's analysis of the density", "program": "our DFT code", "known_error": "In our tests on over 100 crystals, our DFT code's and VASP's mean charges of an element differed by 0.01 e in the median, and by about 0.3 e at most, in perchlorates, where our DFT code's match a calculation with all the electrons."}, "notes": ["Sites are numbered by element in the order of the structure's list, and are given only where an element's atoms differ by 0.05 e or more.", "A Bader charge is not an oxidation state: in a salt it's usually smaller, and in an alloy it also counts how the atoms share the space.", "Our own script averages the atoms' charges, and gives any maximum of the density on a bond between two like atoms of a non-metal or metalloid to those atoms.", "Electrons between the atoms, as in an electride, count as an atom's unless the density has a maximum there.", "The values leave out spin–orbit coupling."], "values": {"mean_charges_e": {"Sc": 1.57, "Au": -2.58, "Ge": -2.17, "O": -1.52}, "charges_of_unlike_sites_e": {"Sc1": 1.59, "Sc2": 1.6, "Sc3": 1.54}, "mean_basin_volumes_Å3": {"Sc": 11.5, "Au": 36.2, "Ge": 33.7, "O": 11.8}}, "structure": {"cell": {"a": 5.993, "b": 14.282, "c": 5.972}, "sites": [["Sc", "4c", 0, 0.0724, 0.25], ["Sc", "4c", 0, 0.4202, 0.25], ["Sc", "8d", 0.25, 0.25, 0], ["Au", "4c", 0, 0.8842, 0.25], ["Ge", "4c", 0, 0.6138, 0.25], ["O", "4c", 0, 0.2522, 0.25]], "relaxed_in": "r²SCAN", "starting_structure": "a calculated one from the Alexandria database"}, "ground_state": {"method": "r²SCAN", "program": "our DFT code", "energy_above_hull_meV_per_atom": 78, "magnetic_order": "none"}, "run_times": {"this_property": ["Our DFT code, r²SCAN single point with Bader charges (14 atoms, 420 k-points): 21 s on 16 vCPUs (AMD EPYC)."]}}